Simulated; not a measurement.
{"formula": "VRh2Pt3", "space_group": "Fddd", "property": "magnetic ground state among collinear orders", "method": {"name": "r²SCAN", "program": "dft", "known_error": "On metals of V to Ni other than oxides and halides in our tests, it told rightly whether a magnet has a net moment or is an antiferromagnet in 82 of 96, made strong magnets' net moments 14% too large on average, and gave moments to 13 of 22 that have no magnetic order. Its competing phases and elements may have used any of our builds. Put on one zero, their energies agreed within 0.13 meV per atom in nine of ten, but about one magnetic run in fifty ended in another state."}, "notes": ["The moments are spins alone, and a site's is that within a sphere whose radius is about 0.4 of its atom's shortest bond.", "A label such as Pt1 counts that element's sites, in the structure's order.", "The values with spin–orbit coupling rest on a further run, with no atom moved and the spins started along c. All the others leave it out.", "The polarisation is averaged over about 0.1 eV.", "Moments that are too large can reverse the polarisation's sign, as they do in iron.", "In our tests r²SCAN made most magnetic metals' net moments too large, a few by over half. A weak moment can be several times too large, and even a large one may not be real."], "caution": "Some of these results are doubtful; see the notes after them.", "values": {"magnetic_order": "ferromagnetic", "kind_of_order_is_decided_in_this_method": true, "net_moment_μB_per_formula_unit": 0.34, "magnetisation_T": 0.046, "site_moments_μB": {"V": 1.15, "Rh": -0.29, "Pt1": -0.08, "Pt2": -0.16}, "spin_polarisation_at_fermi_level_percent": 10, "with_spin_orbit": {"sizes_of_spin_moments_μB": {"V": 1.12, "Rh": 0.27, "Pt": 0.12}, "net_spin_moment_μB_per_formula_unit": 0.37}, "without_it_on_the_same_k_points": {"sizes_of_spin_moments_μB": {"V": 1.13, "Rh": 0.3, "Pt": 0.14}, "net_spin_moment_μB_per_formula_unit": 0.27}, "list_of_orders": [{"order": "parallel spins on V", "energy_meV_per_magnetic_atom": 0}, {"order": "spins opposed in none of the V–V pairs at 4.72 Å, all at 4.74 Å and none at 5.45 Å", "energy_meV_per_magnetic_atom": 14.4}, {"order": "spins opposed in all of the V–V pairs at 4.72 Å, half at 4.74 Å and none at 5.45 Å", "energy_meV_per_magnetic_atom": 19.3}, {"order": "spins opposed in none of the V–V pairs at 4.72 Å, half at 4.74 Å and none at 5.45 Å", "energy_meV_per_magnetic_atom": 24}]}, "structure": {"origin_choice": 2, "cell": {"a": 5.454, "b": 7.705, "c": 16.437}, "sites": [["V", "8a", 0.125, 0.125, 0.125], ["Rh", "16g", 0.125, 0.125, 0.4587], ["Pt", "8b", 0.125, 0.125, 0.625], ["Pt", "16g", 0.125, 0.125, 0.2934]], "relaxed_in": "r²SCAN", "starting_structure": "a calculated one from the Alexandria database"}, "ground_state": {"method": "r²SCAN", "program": "dft", "energy_above_hull_meV_per_atom": 55}, "notes_on_the_results": {"notes": ["By their coarse meshes of k-points, the list's energies can be several meV off.", "The opposed moments on Rh are too small to count in the order's name, and over 0.5 μB they would make it ferrimagnetic.", "This is the lowest state found from nine collinear starts. The list's distances and energies, per V, are from rougher runs with fewer k-points, on the structure relaxed from parallel spins. With the two compared states relaxed and with the full k-points, the best other state lies 16.4 meV per V higher. The list leaves out further states, from +25 up."]}}